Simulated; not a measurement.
{"material": "CoSn₂ on InAlAs₂(001)", "family": "metallic compounds on III–V and II–VI semiconductors", "design": {"semiconductor": "InAlAs2", "face": "(001)", "contact": "CoSn2"}, "name": "CoSn₂ on InAlAs₂(001)", "semiconductor": "InAlAs2", "semiconductor_face": "(001)", "contact": "CoSn2", "contact_structure": "relaxed from COD 1524261", "contact_space_group": "I4/mcm", "spin": "none, so any magnetic order is left out", "terminating_element": null, "segregated_element": null, "method": "Periodic cells of alternating semiconductor and contact, each with two interfaces and its own orientation of the contact, which takes the strain. The learned potential PET-MAD chose each cell's endings and arrangement. Our DFT code then relaxed all but the semiconductor's middle in r²SCAN (PAW, 480 eV). A barrier joins r²SCAN's Fermi level to the bulk's HSE06 band edges through the electrostatic potential in that middle, with spin–orbit coupling in the valence edge. It and the interface energy are means of the cell's two interfaces. The interface energy is against the bulk semiconductor and the strained contact, whose strain energy is the learned potential's, at the chemical potentials given, which are in the middle of any range that is left free, and against the pure element for any added atoms. That with no reservoir has each cell at the potentials that favour it least, of those that the two crystals allow with the difference between the two mixed elements held as given. A relaxation has settled once its forces are under 0.12 eV/Å and the next step promises under 0.03 eV, or once they are under 0.35 eV/Å and two steps have gained under 0.03 eV.", "check_against_measurements": {"summary": "This method failed its comparison with measurements on such contacts. Against 47 published barriers of cleanly laid contacts on III–V crystals, nearly all pure metals and two on an antimony-covered face, it was 0.30 eV off (root mean square), and 0.19 eV too low on average. The difference between two contacts on one crystal was 0.22 eV off, which is worse than the 0.17 eV of predicting none, though the difference between two semiconductors under one metal did beat that. These compounds, the ordered alloys and interface energies are unchecked. So these values are this method's, and aren't known to be a real contact's.", "properties": {}}, "notes": ["arsenic's chemical potential is against its layers as r²SCAN relaxed them, which lie much further apart than in grey arsenic", "every interface is clean and at 0 K; the search lets the outer 3 to 4 Å of each crystal mix, which for a reactive metal can take up most or all of the contact, as that may be only 11 Å thick", "the search is short and can miss the lowest arrangement, and the barriers have no image lowering or band bending", "the k-mesh is shifted to leave out the zone's centre, so states at a band's very edge aren't sampled; a negative barrier means that the Fermi level lies in the band, and its size is rough", "VASP supplied the band edges' small steps from the k-mesh to the true extrema, and the spin–orbit shift", "the two mixed elements' chemical potentials differ as the energies of formation of InAs and AlAs do, or as nearly as the contact allows", "InAlAs₂ is an ordered crystal, which stands for the alloy with equal parts"], "caution": "Some of these results are doubtful; see the notes after them.", "electron_barrier_eV": 0.62, "hole_barrier_eV": 0.74, "hse06_band_gap_eV": 1.36, "interface_energy_J_per_m2": 0.52, "interface_energy_with_no_reservoir_J_per_m2": 0.69, "values_are": "means over the cells", "cells_without_a_result": 0, "barrier_standard_error_eV": 0.1, "barrier_standard_error_is": "from the 0.14 eV by which such a contact's cells usually scatter", "chemical_potentials_against_the_elements_eV": {"In": -0.37, "Al": -0.85, "As": -0.37, "Co": 0.03, "Sn": 0.03}, "cells": [{"contact_face": "(101)", "contact_strains_percent": [-0.2, -1.2], "area_angstrom2": 103.6, "formula": "Al24As48Co22In30Sn48", "electron_barrier_eV": 0.6, "hole_barrier_eV": 0.76, "interface_energy_J_per_m2": 0.57, "k_mesh": [4, 2, 1], "largest_force_eV_per_angstrom": 0.061, "relaxation_settled": true, "thickest_mixed_layer_angstrom": 0.0, "contact_atoms": 70, "contact_atoms_over_3.6_angstrom_from_the_semiconductors": 48, "structure_from_the_learned_potential": {"lattice_angstrom": [[8.311, 0.0, 0.0], [0.0, 12.467, 0.0], [0.778, 1.438, 38.469]], "species": ["Sn", "Sn", "Sn", "Sn", "Co", "Co", "Co", "Co", "Sn", "Sn", "Sn", "Sn", "Sn", "Sn", "Sn", "Sn", "Co", "Co", "Co", "Co", "Sn", "Sn", "Sn", "Sn", "In", "In", "In", "In", "In", "In", "As", "As", "As", "As", "As", "As", "Al", "Al", "Al", "Al", "Al", "Al", "As", "As", "As", "As", "As", "As", "In", "In", "In", "In", "In", "In", "As", "As", "As", "As", "As", "As", "Al", "Al", "Al", "Al", "Al", "Al", "As", "As", "As", "As", "As", "As", "In", "In", "In", "In", "In", "In", "As", "As", "As", "As", "As", "As", "Al", "Al", "Al", "Al", "Al", "Al", "As", "As", "As", "As", "As", "As", "In", "In", "In", "In", "In", "In", "As", "As", "As", "As", "As", "As", "Al", "Al", "Al", "Al", "Al", "Al", "As", "As", "As", "As", "As", "As", "In", "In", "In", "In", "In", "In", "Sn", "Sn", "Sn", "Sn", "Sn", "Sn", "Sn", "Co", "Co", "Sn", "Sn", "Sn", "Sn", "Sn", "Co", "Co", "Co", "Co", "Sn", "Sn", "Sn", "Sn", "Sn", "Sn", "Sn", "Sn", "Co", "Co", "Co", "Co", "Sn", "Sn", "Sn", "Sn", "Sn", "Sn", "Sn", "Sn", "Co", "Co", "Co", "Co", "Sn", "Sn", "Sn", "Sn"], "cartesian_positions_angstrom": [[2.618, 7.477, -14.94], [6.772, 4.325, -14.953], [6.8, 10.619, -14.822], [2.64, 1.206, -14.904], [4.31, 5.392, -14.697], [0.113, 2.267, -14.647], [0.214, 8.523, -14.563], [4.304, 11.593, -14.536], [6.052, 7.527, -14.217], [1.842, 4.369, -14.212], [1.842, 10.587, -14.091], [5.933, 1.298, -14.148], [0.231, 6.433, -12.825], [0.188, 0.269, -12.742], [4.433, 9.616, -12.726], [4.321, 3.387, -12.696], [6.099, 5.389, -12.688], [1.881, 2.267, -12.674], [6.04, 11.772, -12.429], [1.972, 8.4, -12.369], [3.822, 6.478, -12.369], [7.82, 9.386, -12.134], [7.8, 3.364, -12.177], [3.484, 0.097, -12.074], [6.224, 1.463, -10.46], [2.159, 10.252, -10.379], [6.233, 6.121, -10.281], [2.007, 2.192, -10.174], [2.013, 7.067, -10.097], [6.221, 10.81, -10.045], [4.206, 2.057, -8.713], [8.285, 6.252, -8.627], [4.142, 6.293, -8.622], [8.218, 1.998, -8.611], [0.097, 10.433, -8.606], [4.121, 10.357, -8.559], [0.038, -0.005, -7.199], [8.291, 4.117, -7.288], [8.298, 8.343, -7.258], [4.144, 0.017, -7.267], [4.152, 4.151, -7.321], [4.185, 8.304, -7.198], [6.23, -0.005, -5.911], [6.216, 4.167, -5.934], [6.256, 8.316, -5.883], [2.107, 0.006, -5.879], [2.074, 4.142, -5.948], [2.072, 8.306, -5.906], [6.233, 10.389, -4.298], [6.233, 2.078, -4.298], [6.233, 6.233, -4.298], [2.078, 10.389, -4.298], [2.078, 2.078, -4.298], [2.078, 6.233, -4.298], [0.0, 10.389, -2.695], [0.0, 2.078, -2.695], [0.0, 6.233, -2.695], [4.156, 10.389, -2.695], [4.156, 2.078, -2.695], [4.156, 6.233, -2.695], [0.0, 0.0, -1.348], [8.311, 4.156, -1.348], [8.311, 8.311, -1.348], [4.156, 0.0, -1.348], [4.156, 4.156, -1.348], [4.156, 8.311, -1.348], [6.233, 0.0, 0.0], [6.233, 4.156, 0.0], [6.233, 8.311, 0.0], [2.078, 0.0, 0.0], [2.078, 4.156, 0.0], [2.078, 8.311, 0.0], [6.233, 10.389, 1.603], [6.233, 2.078, 1.603], [6.233, 6.233, 1.603], [2.078, 10.389, 1.603], [2.078, 2.078, 1.603], [2.078, 6.233, 1.603], [0.0, 10.389, 3.206], [0.0, 2.078, 3.206], [0.0, 6.233, 3.206], [4.156, 10.389, 3.206], [4.156, 2.078, 3.206], [4.156, 6.233, 3.206], [0.0, 0.0, 4.554], [8.311, 4.156, 4.554], [8.311, 8.311, 4.554], [4.156, 0.0, 4.554], [4.156, 4.156, 4.554], [4.156, 8.311, 4.554], [6.235, -0.022, 5.902], [6.234, 4.131, 5.902], [6.231, 8.308, 5.911], [2.076, 0.006, 5.904], [2.077, 4.158, 5.906], [2.079, 8.317, 5.906], [6.226, 6.213, 7.487], [2.079, 10.398, 7.503], [6.229, 2.048, 7.503], [2.091, 6.24, 7.504], [2.051, 2.083, 7.508], [6.234, 10.383, 7.525], [-0.003, 6.22, 9.091], [4.143, 2.064, 9.103], [0.014, 10.382, 9.134], [4.168, 6.216, 9.123], [4.146, 10.402, 9.134], [8.292, 2.058, 9.14], [8.28, 4.164, 10.449], [0.008, 8.281, 10.445], [4.128, 4.122, 10.456], [4.227, 8.31, 10.448], [4.102, 0.018, 10.482], [-0.0, 12.447, 10.499], [2.036, 4.005, 11.79], [2.125, 8.164, 11.777], [6.189, 0.054, 11.821], [6.204, 4.233, 11.833], [6.287, 8.427, 11.83], [2.058, 12.394, 11.912], [6.318, 2.136, 13.414], [2.261, 6.053, 13.39], [2.166, 10.192, 13.416], [6.17, 6.341, 13.432], [1.825, 2.019, 13.575], [6.236, 10.549, 13.57], [4.129, 2.5, 15.326], [0.18, 11.713, 15.356], [4.554, 8.882, 15.365], [0.172, 5.586, 15.375], [8.012, 2.472, 15.724], [3.923, 5.715, 15.783], [3.828, 11.883, 15.845], [6.287, 6.897, 15.888], [2.148, 9.935, 15.906], [8.11, 8.702, 15.861], [2.298, 7.771, 17.318], [6.345, 4.723, 17.348], [6.384, 10.982, 17.408], [2.166, 1.608, 17.438], [3.909, 3.674, 17.67], [8.056, 0.65, 17.72], [8.143, 6.774, 17.785], [3.998, 9.988, 17.801], [5.646, 1.665, 17.998], [1.504, 4.754, 18.036], [1.484, 11.011, 18.116], [5.629, 7.897, 18.128], [8.207, 8.909, 19.412], [4.042, 12.056, 19.438], [8.174, 2.69, 19.44], [4.033, 5.788, 19.43], [1.526, 0.58, 19.837], [5.678, 3.713, 19.774], [1.581, 6.826, 19.782], [5.745, 9.941, 19.83], [7.388, 12.03, 20.152], [3.238, 2.666, 20.129], [7.388, 5.781, 20.113], [3.224, 8.918, 20.12], [1.664, 10.998, 21.542], [5.808, 1.633, 21.517], [1.643, 4.75, 21.479], [5.815, 7.876, 21.487], [3.34, 0.6, 21.841], [7.456, 3.704, 21.808], [3.305, 6.827, 21.821], [7.5, 9.945, 21.863], [0.839, 1.631, 22.231], [4.986, 4.733, 22.19], [0.847, 7.86, 22.19], [5.016, 10.993, 22.24]]}, "structure_relaxed_in_r2scan": {"lattice_angstrom": [[8.311, 0.0, 0.0], [0.0, 12.467, 0.0], [0.803, 1.455, 38.536]], "species": ["Sn", "Sn", "Sn", "Sn", "Co", "Co", "Co", "Co", "Sn", "Sn", "Sn", "Sn", "Sn", "Sn", "Sn", "Sn", "Co", "Co", "Co", "Co", "Sn", "Sn", "Sn", "Sn", "In", "In", "In", "In", "In", "In", "As", "As", "As", "As", "As", "As", "Al", "Al", "Al", "Al", "Al", "Al", "As", "As", "As", "As", "As", "As", "In", "In", "In", "In", "In", "In", "As", "As", "As", "As", "As", "As", "Al", "Al", "Al", "Al", "Al", "Al", "As", "As", "As", "As", "As", "As", "In", "In", "In", "In", "In", "In", "As", "As", "As", "As", "As", "As", "Al", "Al", "Al", "Al", "Al", "Al", "As", "As", "As", "As", "As", "As", "In", "In", "In", "In", "In", "In", "As", "As", "As", "As", "As", "As", "Al", "Al", "Al", "Al", "Al", "Al", "As", "As", "As", "As", "As", "As", "In", "In", "In", "In", "In", "In", "Sn", "Sn", "Sn", "Sn", "Sn", "Sn", "Sn", "Co", "Co", "Sn", "Sn", "Sn", "Sn", "Sn", "Co", "Co", "Co", "Co", "Sn", "Sn", "Sn", "Sn", "Sn", "Sn", "Sn", "Sn", "Co", "Co", "Co", "Co", "Sn", "Sn", "Sn", "Sn", "Sn", "Sn", "Sn", "Sn", "Co", "Co", "Co", "Co", "Sn", "Sn", "Sn", "Sn"], "cartesian_positions_angstrom": [[2.607, 7.453, -14.967], [6.77, 4.309, -14.947], [6.784, 10.597, -14.815], [2.622, 1.201, -14.919], [4.313, 5.403, -14.714], [0.1, 2.266, -14.675], [0.207, 8.526, -14.555], [4.271, 11.598, -14.573], [6.054, 7.495, -14.268], [1.835, 4.338, -14.246], [1.829, 10.564, -14.133], [5.909, 1.286, -14.189], [0.242, 6.424, -12.85], [0.172, 0.288, -12.793], [4.432, 9.646, -12.758], [4.318, 3.419, -12.745], [6.12, 5.379, -12.655], [1.884, 2.26, -12.657], [5.999, 11.798, -12.411], [2.001, 8.342, -12.326], [3.882, 6.52, -12.391], [7.834, 9.331, -12.107], [7.822, 3.353, -12.169], [3.477, 0.113, -12.071], [6.24, 1.443, -10.504], [2.19, 10.251, -10.395], [6.231, 6.115, -10.26], [1.988, 2.221, -10.158], [1.996, 7.081, -10.06], [6.239, 10.801, -10.044], [4.222, 2.056, -8.724], [8.278, 6.244, -8.596], [4.126, 6.274, -8.616], [8.191, 2.004, -8.595], [0.121, 10.444, -8.606], [4.131, 10.343, -8.548], [0.044, -0.002, -7.196], [8.285, 4.108, -7.27], [8.295, 8.35, -7.255], [4.15, 0.013, -7.274], [4.148, 4.135, -7.315], [4.182, 8.293, -7.196], [6.233, -0.005, -5.902], [6.209, 4.166, -5.917], [6.252, 8.318, -5.872], [2.114, 0.008, -5.871], [2.072, 4.14, -5.934], [2.069, 8.309, -5.896], [6.233, 10.389, -4.298], [6.233, 2.078, -4.298], [6.233, 6.233, -4.298], [2.078, 10.389, -4.298], [2.078, 2.078, -4.298], [2.078, 6.233, -4.298], [0.0, 10.389, -2.695], [0.0, 2.078, -2.695], [0.0, 6.233, -2.695], [4.156, 10.389, -2.695], [4.156, 2.078, -2.695], [4.156, 6.233, -2.695], [0.0, 0.0, -1.348], [8.311, 4.156, -1.348], [8.311, 8.311, -1.348], [4.156, 0.0, -1.348], [4.156, 4.156, -1.348], [4.156, 8.311, -1.348], [6.233, 0.0, 0.0], [6.233, 4.156, 0.0], [6.233, 8.311, 0.0], [2.078, 0.0, 0.0], [2.078, 4.156, 0.0], [2.078, 8.311, 0.0], [6.233, 10.389, 1.603], [6.233, 2.078, 1.603], [6.233, 6.233, 1.603], [2.078, 10.389, 1.603], [2.078, 2.078, 1.603], [2.078, 6.233, 1.603], [0.0, 10.389, 3.206], [0.0, 2.078, 3.206], [0.0, 6.233, 3.206], [4.156, 10.389, 3.206], [4.156, 2.078, 3.206], [4.156, 6.233, 3.206], [0.0, 0.0, 4.554], [8.311, 4.156, 4.554], [8.311, 8.311, 4.554], [4.156, 0.0, 4.554], [4.156, 4.156, 4.554], [4.156, 8.311, 4.554], [6.234, -0.021, 5.904], [6.233, 4.133, 5.901], [6.231, 8.308, 5.91], [2.075, 0.008, 5.903], [2.077, 4.161, 5.906], [2.079, 8.317, 5.904], [6.227, 6.213, 7.49], [2.077, 10.399, 7.501], [6.23, 2.051, 7.503], [2.092, 6.241, 7.506], [2.054, 2.084, 7.509], [6.232, 10.38, 7.526], [-0.004, 6.223, 9.078], [4.144, 2.064, 9.09], [0.012, 10.378, 9.117], [4.168, 6.219, 9.112], [4.141, 10.4, 9.116], [8.292, 2.055, 9.123], [8.289, 4.162, 10.437], [0.004, 8.282, 10.444], [4.135, 4.124, 10.45], [4.211, 8.312, 10.446], [4.111, 0.015, 10.472], [-0.003, 12.442, 10.489], [2.045, 4.017, 11.779], [2.111, 8.162, 11.776], [6.197, 0.048, 11.814], [6.212, 4.241, 11.807], [6.274, 8.463, 11.82], [2.058, 12.402, 11.885], [6.29, 2.145, 13.397], [2.23, 6.053, 13.416], [2.178, 10.205, 13.403], [6.176, 6.36, 13.406], [1.826, 2.022, 13.548], [6.168, 10.575, 13.609], [4.116, 2.415, 15.334], [0.15, 11.659, 15.374], [4.49, 8.845, 15.35], [0.118, 5.524, 15.343], [8.02, 2.475, 15.677], [3.923, 5.698, 15.773], [3.872, 11.827, 15.794], [6.282, 6.919, 15.86], [2.131, 9.918, 15.888], [8.143, 8.658, 15.834], [2.313, 7.784, 17.338], [6.328, 4.778, 17.388], [6.391, 11.004, 17.464], [2.137, 1.668, 17.475], [3.931, 3.67, 17.645], [8.065, 0.662, 17.681], [8.149, 6.769, 17.783], [4.016, 10.0, 17.803], [5.668, 1.695, 18.008], [1.513, 4.776, 18.035], [1.508, 11.02, 18.099], [5.638, 7.915, 18.109], [8.227, 8.904, 19.42], [4.051, 12.056, 19.45], [8.172, 2.68, 19.464], [4.04, 5.781, 19.464], [1.528, 0.589, 19.849], [5.691, 3.719, 19.803], [1.597, 6.83, 19.797], [5.755, 9.95, 19.862], [7.414, 12.016, 20.184], [3.255, 2.66, 20.14], [7.401, 5.786, 20.136], [3.237, 8.925, 20.139], [1.67, 11.006, 21.574], [5.813, 1.643, 21.545], [1.649, 4.755, 21.501], [5.827, 7.883, 21.502], [3.341, 0.611, 21.844], [7.455, 3.712, 21.83], [3.322, 6.839, 21.859], [7.521, 9.949, 21.898], [0.848, 1.648, 22.274], [4.995, 4.753, 22.228], [0.856, 7.872, 22.214], [5.025, 11.011, 22.279]]}}, {"contact_face": "(001)", "contact_strains_percent": [4.2, 4.1], "area_angstrom2": 86.3, "formula": "Al20As41Co20In25Sn48", "electron_barrier_eV": 0.63, "hole_barrier_eV": 0.73, "interface_energy_J_per_m2": 0.48, "rough_electron_barriers_at_the_semiconductors_upper_and_lower_faces_from_the_field_in_its_middle_eV": [0.57, 0.7], "k_mesh": [4, 4, 1], "largest_force_eV_per_angstrom": 0.068, "relaxation_settled": true, "thickest_mixed_layer_angstrom": 0.0, "contact_atoms": 68, "contact_atoms_over_3.6_angstrom_from_the_semiconductors": 52, "structure_from_the_learned_potential": {"lattice_angstrom": [[4.156, 8.311, 0.0], [-8.311, 4.156, 0.0], [-2.392, 2.924, 42.221]], "species": ["Sn", "Sn", "Sn", "Sn", "Sn", "Sn", "Sn", "Sn", "Co", "Co", "Co", "Co", "Sn", "Sn", "Sn", "Sn", "Sn", "Sn", "Sn", "Sn", "In", "In", "In", "In", "In", "As", "As", "As", "As", "As", "Al", "Al", "Al", "Al", "Al", "As", "As", "As", "As", "As", "In", "In", "In", "In", "In", "As", "As", "As", "As", "As", "Al", "Al", "Al", "Al", "Al", "As", "As", "As", "As", "As", "In", "In", "In", "In", "In", "As", "As", "As", "As", "As", "Al", "Al", "Al", "Al", "Al", "As", "As", "As", "As", "As", "In", "In", "In", "In", "In", "As", "As", "As", "As", "As", "Al", "Al", "Al", "Al", "Al", "As", "As", "As", "As", "As", "In", "In", "In", "In", "In", "As", "Sn", "Sn", "Sn", "Sn", "Sn", "Sn", "Sn", "Sn", "Co", "Co", "Co", "Co", "Sn", "Sn", "Sn", "Sn", "Sn", "Sn", "Sn", "Sn", "Co", "Co", "Co", "Co", "Sn", "Sn", "Sn", "Sn", "Sn", "Sn", "Sn", "Sn", "Co", "Co", "Co", "Co", "Sn", "Sn", "Sn", "Sn", "Sn", "Sn", "Sn", "Sn", "Co", "Co", "Co", "Co"], "cartesian_positions_angstrom": [[-4.705, 9.189, -15.584], [-2.55, 6.496, -15.455], [0.141, 5.276, -15.473], [-0.49, 0.328, -15.341], [-2.621, 3.01, -15.293], [-5.931, 3.102, -15.138], [-6.09, 6.476, -15.226], [0.22, 8.552, -15.074], [-2.346, 8.92, -14.44], [2.088, 6.767, -14.328], [-0.179, 3.037, -14.227], [-4.19, 4.884, -14.122], [-3.88, 10.56, -12.997], [-3.942, 7.199, -12.877], [1.54, 4.526, -12.885], [-2.056, 4.164, -12.559], [-0.096, 1.332, -12.439], [-1.307, 8.551, -12.168], [-5.596, 4.393, -12.064], [1.561, 7.802, -12.062], [-2.027, 6.231, -10.368], [-2.167, 2.236, -10.309], [-6.237, 6.732, -10.22], [-2.017, 10.491, -10.207], [2.0, 5.749, -10.082], [-4.104, 6.251, -8.672], [-0.054, 2.121, -8.647], [-4.134, 10.387, -8.643], [-0.084, 6.191, -8.551], [-4.128, 2.086, -8.554], [-4.158, 4.195, -7.262], [-4.103, 8.306, -7.27], [-0.01, 0.028, -7.307], [-0.044, 4.132, -7.208], [0.018, 8.297, -7.243], [-6.249, 4.162, -5.933], [-6.216, 8.308, -5.928], [2.097, 8.307, -5.914], [-2.109, 4.156, -5.877], [-2.056, 8.314, -5.896], [-2.078, 10.389, -4.298], [-6.233, 6.233, -4.298], [2.078, 6.233, -4.298], [-2.078, 2.078, -4.298], [-2.078, 6.233, -4.298], [-4.156, 2.078, -2.695], [-4.156, 6.233, -2.695], [-4.156, 10.389, -2.695], [0.0, 2.078, -2.695], [0.0, 6.233, -2.695], [-4.156, 4.156, -1.348], [-4.156, 8.311, -1.348], [0.0, 0.0, -1.348], [0.0, 4.156, -1.348], [0.0, 8.311, -1.348], [-6.233, 4.156, 0.0], [-6.233, 8.311, 0.0], [2.078, 8.311, 0.0], [-2.078, 4.156, 0.0], [-2.078, 8.311, 0.0], [-2.078, 10.389, 1.603], [-6.233, 6.233, 1.603], [2.078, 6.233, 1.603], [-2.078, 2.078, 1.603], [-2.078, 6.233, 1.603], [-4.156, 2.078, 3.206], [-4.156, 6.233, 3.206], [-4.156, 10.389, 3.206], [0.0, 2.078, 3.206], [0.0, 6.233, 3.206], [-4.156, 4.156, 4.554], [-4.156, 8.311, 4.554], [0.0, 0.0, 4.554], [0.0, 4.156, 4.554], [0.0, 8.311, 4.554], [-6.233, 4.137, 5.901], [-6.23, 8.314, 5.909], [2.072, 8.304, 5.905], [-2.077, 4.156, 5.904], [-2.078, 8.304, 5.912], [-6.208, 6.219, 7.483], [-2.097, 2.075, 7.495], [2.061, 6.236, 7.516], [-2.057, 6.227, 7.513], [-2.104, 10.38, 7.518], [0.012, 2.078, 9.061], [-4.135, 6.183, 9.113], [-0.017, 10.376, 9.123], [-4.182, 10.409, 9.138], [0.002, 6.228, 9.164], [-4.194, 8.281, 10.408], [0.004, 0.056, 10.457], [0.003, 4.108, 10.454], [-4.12, 4.118, 10.496], [0.026, 8.322, 10.499], [-2.14, 8.33, 11.769], [-6.236, 8.171, 11.808], [-6.229, 4.181, 11.833], [-2.035, 4.027, 11.857], [2.122, 8.407, 11.852], [2.264, 6.18, 13.23], [-2.23, 6.217, 13.29], [-2.25, 10.389, 13.388], [-6.341, 6.152, 13.602], [-2.126, 2.068, 13.707], [0.077, 6.591, 14.683], [-4.548, 2.545, 15.493], [-3.717, 5.339, 15.573], [-4.247, 10.534, 15.518], [-5.468, 7.85, 15.906], [0.097, 1.725, 15.913], [1.308, 8.455, 16.228], [-0.582, 4.678, 16.363], [-2.116, 8.047, 16.386], [3.485, 7.885, 17.47], [-0.493, 9.656, 17.73], [-2.536, 5.718, 17.811], [1.281, 3.52, 17.8], [-4.318, 3.86, 18.558], [1.905, 5.98, 18.567], [-2.993, 10.211, 18.593], [-7.07, 5.208, 18.704], [-4.394, 7.358, 18.801], [-0.763, 7.312, 18.959], [-2.232, 1.198, 18.95], [-0.962, 3.862, 19.122], [-2.564, 5.633, 20.324], [3.689, 7.69, 20.091], [-0.47, 9.742, 20.267], [1.597, 3.508, 20.287], [-3.023, 3.236, 21.513], [-5.024, 9.454, 21.366], [-2.274, 8.075, 21.51], [-0.1, 1.767, 21.502], [-5.019, 5.958, 21.514], [1.242, 8.031, 21.498], [-0.145, 5.282, 21.62], [-2.245, 11.482, 21.399], [-0.514, 9.78, 22.825], [1.559, 3.522, 22.887], [-2.611, 5.638, 22.885], [3.654, 7.7, 22.719], [-0.881, 7.342, 24.158], [-7.12, 5.265, 24.239], [-4.354, 3.892, 24.215], [1.925, 5.908, 24.124], [-2.907, 10.188, 24.153], [-0.854, 3.876, 24.268], [1.923, 9.463, 24.111], [-4.336, 7.323, 24.19], [-2.609, 5.571, 25.478], [3.572, 7.631, 25.277], [-0.534, 9.77, 25.382], [1.587, 3.491, 25.505]]}, "structure_relaxed_in_r2scan": {"lattice_angstrom": [[4.156, 8.311, 0.0], [-8.311, 4.156, 0.0], [-2.433, 2.928, 42.273]], "species": ["Sn", "Sn", "Sn", "Sn", "Sn", "Sn", "Sn", "Sn", "Co", "Co", "Co", "Co", "Sn", "Sn", "Sn", "Sn", "Sn", "Sn", "Sn", "Sn", "In", "In", "In", "In", "In", "As", "As", "As", "As", "As", "Al", "Al", "Al", "Al", "Al", "As", "As", "As", "As", "As", "In", "In", "In", "In", "In", "As", "As", "As", "As", "As", "Al", "Al", "Al", "Al", "Al", "As", "As", "As", "As", "As", "In", "In", "In", "In", "In", "As", "As", "As", "As", "As", "Al", "Al", "Al", "Al", "Al", "As", "As", "As", "As", "As", "In", "In", "In", "In", "In", "As", "As", "As", "As", "As", "Al", "Al", "Al", "Al", "Al", "As", "As", "As", "As", "As", "In", "In", "In", "In", "In", "As", "Sn", "Sn", "Sn", "Sn", "Sn", "Sn", "Sn", "Sn", "Co", "Co", "Co", "Co", "Sn", "Sn", "Sn", "Sn", "Sn", "Sn", "Sn", "Sn", "Co", "Co", "Co", "Co", "Sn", "Sn", "Sn", "Sn", "Sn", "Sn", "Sn", "Sn", "Co", "Co", "Co", "Co", "Sn", "Sn", "Sn", "Sn", "Sn", "Sn", "Sn", "Sn", "Co", "Co", "Co", "Co"], "cartesian_positions_angstrom": [[-4.666, 9.201, -15.594], [-2.517, 6.502, -15.468], [0.189, 5.289, -15.46], [-0.482, 0.3, -15.41], [-2.581, 3.008, -15.315], [-5.893, 3.08, -15.181], [-6.085, 6.484, -15.251], [0.231, 8.543, -15.105], [-2.301, 8.925, -14.454], [2.094, 6.774, -14.311], [-0.154, 3.074, -14.206], [-4.183, 4.894, -14.138], [-3.88, 10.529, -12.971], [-3.964, 7.226, -12.908], [1.558, 4.534, -12.804], [-2.061, 4.159, -12.563], [-0.11, 1.292, -12.496], [-1.315, 8.562, -12.15], [-5.583, 4.356, -12.097], [1.536, 7.832, -12.068], [-2.015, 6.235, -10.395], [-2.2, 2.216, -10.333], [-6.245, 6.613, -10.225], [-2.027, 10.495, -10.186], [2.0, 5.863, -10.068], [-4.095, 6.271, -8.67], [-0.07, 2.107, -8.66], [-4.14, 10.371, -8.606], [-0.096, 6.189, -8.533], [-4.135, 2.087, -8.539], [-4.164, 4.2, -7.26], [-4.105, 8.301, -7.244], [-0.02, 0.023, -7.289], [-0.053, 4.121, -7.211], [0.014, 8.296, -7.231], [-6.253, 4.164, -5.924], [-6.227, 8.305, -5.921], [2.09, 8.308, -5.898], [-2.115, 4.157, -5.872], [-2.055, 8.313, -5.88], [-2.078, 10.389, -4.298], [-6.233, 6.233, -4.298], [2.078, 6.233, -4.298], [-2.078, 2.078, -4.298], [-2.078, 6.233, -4.298], [-4.156, 2.078, -2.695], [-4.156, 6.233, -2.695], [-4.156, 10.389, -2.695], [0.0, 2.078, -2.695], [0.0, 6.233, -2.695], [-4.156, 4.156, -1.348], [-4.156, 8.311, -1.348], [0.0, 0.0, -1.348], [0.0, 4.156, -1.348], [0.0, 8.311, -1.348], [-6.233, 4.156, 0.0], [-6.233, 8.311, 0.0], [2.078, 8.311, 0.0], [-2.078, 4.156, 0.0], [-2.078, 8.311, 0.0], [-2.078, 10.389, 1.603], [-6.233, 6.233, 1.603], [2.078, 6.233, 1.603], [-2.078, 2.078, 1.603], [-2.078, 6.233, 1.603], [-4.156, 2.078, 3.206], [-4.156, 6.233, 3.206], [-4.156, 10.389, 3.206], [0.0, 2.078, 3.206], [0.0, 6.233, 3.206], [-4.156, 4.156, 4.554], [-4.156, 8.311, 4.554], [0.0, 0.0, 4.554], [0.0, 4.156, 4.554], [0.0, 8.311, 4.554], [-6.233, 4.136, 5.898], [-6.23, 8.314, 5.907], [2.073, 8.308, 5.903], [-2.075, 4.158, 5.903], [-2.077, 8.304, 5.91], [-6.207, 6.216, 7.483], [-2.09, 2.078, 7.499], [2.067, 6.237, 7.514], [-2.05, 6.228, 7.516], [-2.097, 10.378, 7.518], [0.017, 2.078, 9.056], [-4.135, 6.186, 9.101], [-0.011, 10.371, 9.111], [-4.178, 10.402, 9.128], [0.011, 6.229, 9.157], [-4.185, 8.278, 10.408], [-0.005, 0.049, 10.449], [0.013, 4.11, 10.452], [-4.119, 4.116, 10.48], [0.033, 8.321, 10.5], [-2.128, 8.328, 11.761], [-6.224, 8.165, 11.812], [-6.231, 4.162, 11.807], [-2.035, 4.022, 11.827], [2.127, 8.419, 11.86], [2.274, 6.182, 13.239], [-2.223, 6.203, 13.268], [-2.21, 10.379, 13.391], [-6.367, 6.115, 13.583], [-2.127, 2.096, 13.73], [0.068, 6.59, 14.656], [-4.528, 2.584, 15.476], [-3.728, 5.369, 15.539], [-4.209, 10.51, 15.504], [-5.488, 7.85, 15.892], [0.11, 1.722, 15.924], [1.301, 8.432, 16.232], [-0.618, 4.707, 16.343], [-2.119, 8.046, 16.389], [3.493, 7.874, 17.449], [-0.491, 9.688, 17.716], [-2.539, 5.73, 17.8], [1.249, 3.509, 17.76], [-4.302, 3.857, 18.585], [1.901, 5.966, 18.588], [-2.983, 10.235, 18.594], [-7.075, 5.217, 18.724], [-4.427, 7.356, 18.79], [-0.763, 7.332, 18.965], [-2.237, 1.191, 18.942], [-0.951, 3.851, 19.104], [-2.577, 5.626, 20.276], [3.652, 7.694, 20.084], [-0.467, 9.727, 20.256], [1.58, 3.533, 20.269], [-3.028, 3.23, 21.515], [-5.035, 9.456, 21.387], [-2.291, 8.074, 21.516], [-0.11, 1.78, 21.52], [-5.034, 5.958, 21.502], [1.225, 8.027, 21.519], [-0.152, 5.288, 21.608], [-2.251, 11.489, 21.419], [-0.534, 9.773, 22.838], [1.541, 3.53, 22.894], [-2.643, 5.659, 22.872], [3.644, 7.73, 22.738], [-0.89, 7.336, 24.188], [-7.116, 5.265, 24.257], [-4.365, 3.91, 24.218], [1.925, 5.906, 24.152], [-2.914, 10.192, 24.194], [-0.852, 3.879, 24.27], [1.933, 9.469, 24.142], [-4.335, 7.332, 24.197], [-2.572, 5.583, 25.529], [3.575, 7.628, 25.324], [-0.514, 9.776, 25.413], [1.614, 3.49, 25.541]]}}], "notes_on_the_results": {"notes": ["the search could add or remove atoms at the chemical potentials given, as if from a reservoir, and the interface energy includes what that gained; had the two crystals been their only source, with pure elements left over or the alloy's proportions shifted, the same cells would give 0.69 J/m², or less if those elements reacted in turn", "along (001) this ordered alloy is a stack of pure planes, and the search tried only three of each face's four endings, so which parent compound's layer meets the contact, and a surplus of up to a plane, may come from that limit or from only a slight preference"]}, "run_times": ["structure search with the learned potential PET-MAD, 5 runs (88 to 172 atoms): 334 to 558 s each on 16 vCPUs (AMD EPYC, Intel Xeon).", "r²SCAN relaxation in our DFT code, 2 runs (154 to 172 atoms): 191 to 422 s each on 16 vCPUs (AMD EPYC, Intel Xeon).", "r²SCAN single point in our DFT code (172 atoms): 312 s on 60 vCPUs (AMD EPYC).", "r²SCAN single point in our DFT code (154 atoms): 232 s on 60 vCPUs (AMD EPYC)."]}